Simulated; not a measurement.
{"formula": "SrZr(PO4)2", "space_group": "C2/m", "property": "spin–orbit splittings at the band edges", "method": {"name": "r²SCAN with spin–orbit coupling", "program": "dft", "known_error": "In our tests on 11 semiconductors with no atom heavier than tellurium, r²SCAN's split-off energies were typically 5% under the measured ones (in Carrier and Wei, arXiv:cond-mat/0403409), while its gaps are usually too narrow, and its spin splittings have had only one test against measurement (Sakano et al., arXiv:1205.3005)."}, "notes": ["The bands, and so the gap, were made self-consistent with spin–orbit coupling, with no atom moved.", "The crystal has an inversion, which with time reversal keeps every level twofold, so no band's spins are split.", "Coordinates of k are in the reciprocal axes of the conventional cell.", "The remaining notes are on the crystal's structure and ground state.", "The gap in r²SCAN is typically 20 to 30% too narrow, by our tests."], "values": {"r²SCAN_gap_without_the_coupling_eV": 4.71, "r²SCAN_gap_with_the_coupling_eV": 4.71, "valence_top_at": "zone-boundary point k = (1, 0, 0)", "conduction_bottom_at": "zone-boundary point k = (1, 0, 0)", "valence_spin_splitting_meV": 0, "valence_spin_splitting_coefficient_α_eV_Å": 0, "conduction_spin_splitting_meV": 0, "conduction_spin_splitting_coefficient_α_eV_Å": 0}, "structure": {"cell": {"a": 8.324, "b": 5.339, "c": 7.554, "beta": 92.3}, "sites": [["Sr", "2a", 0, 0, 0], ["Zr", "2c", 0, 0, 0.5], ["P", "4i", 0.3639, 0, 0.7294], ["O", "4i", 0.2366, 0, 0.5765], ["O", "4i", 0.2974, 0, 0.9116], ["O", "8j", 0.0303, 0.2633, 0.2958]], "relaxed_in": "r²SCAN", "starting_structure": "a calculated one from the Open Quantum Materials Database"}, "ground_state": {"method": "r²SCAN", "program": "dft", "energy_above_hull_meV_per_atom": 10, "magnetic_order": "none"}, "notes_on_the_results": {"notes": ["Without the coupling, neither edge is a threefold level that lies clear of the other bands, so no split-off energy is given.", "The remaining notes are on the crystal's structure and ground state.", "Another structure of this formula, one from the Materials Project in space group P-1, lies 6 meV per atom below the crystal."]}, "run_times": {"this_property": ["r²SCAN+SOC single point with band energies (12 atoms, 48 k-points, with a search for the band edges over many further k-points): 11 s on 16 vCPUs (AMD EPYC)."]}}